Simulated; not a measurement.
{"formula": "Sr3Sc2O6", "space_group": "I4/mmm", "property": "point defect", "of": {"defect": "La on Sr's site", "site": ["Sr", "2a", 0, 0, 0]}, "method": {"name": "HSE06 supercell at one k-point, with the atoms held where r²SCAN left them after a search in PBEsol, and corrected for its size", "program": "VASP 6.6.1, with our DFT code for the band gap and the permittivities, and pydefect 0.10.1 for the correction"}, "notes": ["Only the nearest neighbours are listed, so longer bonds may be left out.", "The remaining notes are on the crystal's structure and ground state.", "The gap in r²SCAN is typically 20 to 30% too narrow, by our tests."], "caution": "Some of these results are doubtful; see the notes after them.", "structure": {"cell": {"a": 4.056, "c": 20.066}, "sites": [["Sr", "2a", 0, 0, 0], ["Sr", "4e", 0, 0, 0.1811], ["Sc", "4e", 0, 0, 0.3986], ["O", "4e", 0, 0, 0.3013], ["O", "8g", 0, 0.5, 0.0826]], "relaxed_in": "r²SCAN", "starting_structure": "a calculated one, made by putting other elements into a structure from the Materials Project or the Crystallography Open Database and relaxing it with the learned potential PET-OMat"}, "values": {"host_band_gap_eV": 4.04, "stable_charges": [1, 0], "transition_levels": [{"charges": "+1/0", "above_valence_band_eV": null, "below_conduction_band_eV": null}]}, "ground_state": {"method": "r²SCAN", "program": "our DFT code", "energy_above_hull_meV_per_atom": 35, "magnetic_order": "none"}, "notes_on_the_results": {"notes": ["Charges from +1 to −1 were calculated, in a supercell of 99 atoms whose images lie 12.2 Å apart. There, at one mean-value k-point, away from Γ, VASP relaxed ten defect structures with PBEsol, and then, with r²SCAN, the best at each charge that the defect held. A relaxation stops, often at its first step in the second functional, once it is predicted to gain under 4 meV more in the first or 8 meV in the second, and that gain is counted. One that runs out of steps may have up to 50 meV left. The size correction (after Kumagai and Oba) uses a static permittivity of 14 to 30 by axis. Of two sites it is on the one that is lowest at a charge of +1, by 0.36 eV in PBEsol. Its other charges were started only there, and on another site its levels may differ.", "VASP then ran HSE06 on three of the defect's structures and on the perfect cell, with the atoms held. Those are the states that were stable in r²SCAN or might become so, with any other spin that lay lowest in PBEsol but that neither of the two could hold, and the hybrid hasn't tested any other charge. The valence-band top is the perfect cell's highest level, moved by r²SCAN's step from its k-point to the true top, and the gap of 4.0 eV is HSE06's by our DFT code.", "A carrier is widely spread in the hybrid. In so small a cell its exchange with itself and the size correction then make its level too deep, so that isn't settled.", "A charge of −1 isn't counted, since its last carriers are probably the band's own, which only so small a cell holds near the defect.", "As the Fermi level rises through the gap, the defect's charge seems to go from +1 to 0, then −1. (+1/0) isn't settled, and came out 3.84 eV above the valence-band top and 0.20 eV below the conduction-band bottom. (0/−1) isn't settled, and came out 4.03 eV above the valence-band top and 0.02 eV below the conduction-band bottom.", "Counting from the valence-band top, the study from r²SCAN's energies, in the same gap, has (+1/0) not settled.", "At a charge of +1, it has 8 O at 2.53 Å, where Sr had 8 O at 2.62 Å. At a charge of 0, with one unpaired electron, it has 8 O at 2.55 Å, where Sr had 8 O at 2.62 Å. At a charge of −1, it has 8 O at 2.57 Å, where Sr had 8 O at 2.62 Å.", "At a charge of 0 and −1 a carrier has a wide orbital, which in so small a cell gains up to 0.09 eV too much by exchange with itself, so it may be bound that much less. At a charge of 0 the structure wasn't relaxed in the hybrid, and may spread the electron too far in so polar a crystal, so its level may be deeper.", "Where La has a partly filled d or f shell, its levels are less sure, since its structures and spins come from semilocal functionals, and a hybrid too can misplace such a shell. At a charge of −1 the extra electrons spread widely from each of the search's usual starting structures that settled in PBEsol, whose conduction band lies too low. So three distorted starting structures were relaxed again at a k-point where that band lies 0.34 eV higher. None gave a settled structure with those electrons localised in the gap. A DX centre isn't ruled out.", "HSE06 often makes so wide a gap too narrow, by a few tenths of an eV or, in the widest, by over 2 eV, so levels may lie further from one edge or both than is given, and one just inside the true gap may be missed."], "on_the_method": {"known_error": "Twenty donors' levels were 0.13 eV from measured ones on average, but the eight deeper than 0.1 eV were 0.3 off and the worst 1.2."}}, "run_times": {"this_property": ["Our DFT code, r²SCAN single point (11 atoms, 64 k-points): 7 s on 4 vCPUs (AMD EPYC).", "Our DFT code, HSE06 single point with band energies (11 atoms, 49 k-points, bands at 2 k-points): 30 s on 16 vCPUs (AMD EPYC).", "Our DFT code, r²SCAN single point with band energies (11 atoms, 147 k-points, bands at 4 k-points): 10 s on 4 vCPUs (AMD EPYC).", "Our DFT code, r²SCAN DFPT Γ-point phonons, permittivity and Born charges with their ground state (11 atoms, 64 k-points, further k-points of its own for the field's response): 15 s on 16 vCPUs (AMD EPYC).", "pydefect, finite-size charge corrections, 17 runs: 2 to 4 s each on 4 vCPUs, summing to 45 s.", "Its runs, timed or not, include those on the perfect crystal, and the semilocal search for the defect's structures."]}}